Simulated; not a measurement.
{"formula": "Na6SrCl8", "space_group": "Fm-3m", "property": "Bader charges", "method": {"name": "r²SCAN+rVV10, with Bader's analysis of the density", "program": "our DFT code", "known_error": "In our tests on over 100 crystals, our DFT code's and VASP's mean charges of an element differed by 0.01 e in the median, and by about 0.3 e at most, in perchlorates, where our DFT code's match a calculation with all the electrons."}, "notes": ["A Bader charge is not an oxidation state: in a salt it's usually smaller, and in an alloy it also counts how the atoms share the space.", "Our own script averages the atoms' charges, and gives any maximum of the density on a bond between two like atoms of a non-metal or metalloid to those atoms.", "The remaining notes are on the crystal's structure and ground state.", "The gap of a halide in r²SCAN+rVV10 is typically 25 to 35% too narrow, by our tests."], "values": {"mean_charges_e": {"Na": 0.88, "Sr": 1.58, "Cl": -0.86}, "mean_basin_volumes_Å3": {"Na": 9.2, "Sr": 17.5, "Cl": 35.4}}, "structure": {"cell": {"a": 11.272}, "sites": [["Na", "24d", 0, 0.25, 0.25], ["Sr", "4a", 0, 0, 0], ["Cl", "8c", 0.25, 0.25, 0.25], ["Cl", "24e", 0.2511, 0, 0]], "relaxed_in": "r²SCAN+rVV10", "starting_structure": "a calculated one from the Alexandria database"}, "ground_state": {"method": "r²SCAN+rVV10", "program": "our DFT code", "energy_above_hull_meV_per_atom": 44, "magnetic_order": "none"}, "run_times": {"this_property": ["Our DFT code, r²SCAN+rVV10 single point with Bader charges (15 atoms, 5×5×5 k-mesh): 29 s on 4 vCPUs (Intel Xeon)."]}}